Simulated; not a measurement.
{"formula": "NiPt3B", "space_group": "R-3m", "property": "electric field gradients and quadrupole couplings", "method": {"name": "r²SCAN", "program": "our DFT code", "known_error": "These runs use our DFT code's usual PAW data, as the ground state did."}, "notes": ["The gradients are for atoms at rest. Vzz is the tensor's principal value of largest size. A coupling is the size of eQVzz/h, for the isotope's tabulated quadrupole moment Q (Stone, IAEA, INDC(NDS)-0833, 2021).", "Spin–orbit coupling is left out, which can move the gradients at and beside Pt. In our tests it moved some heavy elements' by next to nothing, and Bi's in Bi₂Se₃ by over half.", "We haven't compared a gradient at Pt with measurement, so the known error doesn't cover it.", "The gradients are those of the magnetic state, whose order, uneven filling of the orbitals or slight distortion can give a site a gradient or an asymmetry that the structure's symmetry forbids. Where it makes a site's atoms differ, the largest is given. An NQR line leaves out the hyperfine field of that order, which would split it.", "The remaining notes are on the crystal's structure and ground state.", "r²SCAN can give a metal moments that are too large, or that the real one lacks, and can choose the wrong order."], "caution": "Some of these results are doubtful; see the notes after them.", "values": {"sites": {"Ni": {"Vzz_1e21_V_per_m2": -6.52, "asymmetry": 0.08, "isotope": "61Ni", "quadrupole_coupling_size_MHz": 25.5, "highest_NQR_line_MHz": 12.8}, "Pt": {"Vzz_1e21_V_per_m2": -10.5, "asymmetry": 0.1, "Vzz_axis": "at 34° to its shortest bond (to B)"}, "B": {"Vzz_1e21_V_per_m2": -0.37, "asymmetry": 0.06, "isotope": "11B", "quadrupole_coupling_size_MHz": 0.363, "highest_NQR_line_MHz": 0.182}}}, "structure": {"cell": {"a": 5.508, "c": 15.637}, "sites": [["Ni", "6c", 0, 0, 0.0878], ["Pt", "18h", 0.1665, 0.8335, 0.2416], ["B", "6c", 0, 0, 0.3335]], "relaxed_in": "r²SCAN", "starting_structure": "a calculated one from the Alexandria database"}, "ground_state": {"method": "r²SCAN", "program": "our DFT code", "energy_above_hull_meV_per_atom": 72, "magnetic_order": "antiferromagnetic"}, "notes_on_the_results": {"notes": ["Among the atoms of Pt, Vzz lies along 3 different directions.", "By Löwdin's projections in our DFT code, Pt's d orbitals hold 8.94 electrons, and dxy + dx²−y² − (dxz + dyz)/2 − dz² is +0.16, with z along the axis of Vzz. These counts move charge from anions to cations, so they compare only between sites with like neighbours, and to about 0.03 electron. A positive imbalance makes Vzz more positive, but uneven p orbitals, which aren't counted, often outweigh it.", "The gradient at Pt is what is left of large parts that cancel.", "The gradient at Ni is less sure than the known error says. In our repeats of gradients over 0.3 × 10²¹ V/m² that passed our other checks, our DFT code's and VASP's sizes differed by over a quarter at 17 of 48 sites of Ni, against 4% of the sites of most other elements.", "At Ni and B, a coarser mesh of k-points may change the gradient by up to a quarter, or by 0.04 × 10²¹ V/m² where it is small."]}, "run_times": {"this_property": ["Our DFT code, r²SCAN single point with electric field gradients (20 atoms, 672 k-points, spin-polarised): 3.4 min on 16 vCPUs (Intel Xeon).", "Our DFT code, r²SCAN single point with electric field gradients on a coarser k-mesh as a check (20 atoms, 336 k-points, spin-polarised): 75 s on 16 vCPUs (Intel Xeon).", "Our DFT code, r²SCAN single point (20 atoms, 336 k-points, spin-polarised): 2.6 min on 16 vCPUs (Intel Xeon).", "Together these used 1.9 vCPU-hours."]}}